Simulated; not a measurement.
{"material": "amorphous P₀.₅Sc₀.₅O₁.₇₁N₀.₁₉ on 4H-SiC", "family": "amorphous insulators on GaN and silicon carbide", "design": {"channel": "4H-SiC", "host": "P", "guest": "Sc", "share": 0.5, "nitrogen": 0.1}, "what": "one periodic stack of amorphous P₀.₅Sc₀.₅O₁.₇₁N₀.₁₉ and 4H-SiC(0001), with two interfaces", "formula": "Sc18C120H24N8O72P18Si120", "method": "Quenched from the melt with the learned potential PET-MAD, and partly relaxed in r²SCAN with the channel's inner planes held. The barriers use this stack's line-up, HSE06 edges for the channel, and dielectric-dependent PBE0 edges for the vibrating glass. The channel is two mirrored halves, whose backs are capped with hydrogen and face each other across a gap.", "check_against_measurements": {"summary": "Barriers for holes were compared with 18 photoemission values from three groups, mostly of simple oxides on GaN. A change of insulator within one group's values was 0.63 eV off, against 1.03 eV for predicting no change, but among the metal oxides alone it was hardly better than predicting no change. Barriers for electrons failed the same check (1.6 eV off, no better than no change), and oxynitrides, the interface's own dipole and the other properties are unchecked.", "properties": {"barrier for holes": {"bar": "missed, with an error in a change of 0.63 eV, where 0.5 was allowed and predicting no change gives 1.03", "least_change_taken_as_resolved": "0.65 eV"}}, "failed": {"barrier for electrons": "an error in a change of 1.63 eV, against a bar of 0.50 and 1.60 for predicting no change"}}, "known_limit": "Against 12 measured cases on GaN and SiC, ten of this method's conduction edges were within about 0.8 eV, as often high as low. MgO's was about 3 eV too low, and that of an oxide of Al and Ti 1.5 eV too high. So a change in the barrier for electrons between insulators was no better than predicting none.", "caveats": ["By our own rule, a cell is partly crystallised if its cations' strongest Bragg peak is over half a perfect crystal's. Glassy ones have 0.15 to 0.4 of it, and some lie between.", "The hybrid's gaps of these glasses can miss those of real films by about 2 eV either way. Silica's is 9.9 eV against a measured 8.9 (Afanas'ev and Stesmans, 2000), and MgO's barriers on GaN are 2.3 eV for holes and 0.1 for electrons, against a measured 1.2 and 2.8 (Supardan and colleagues, 2019)."], "quench_ps": 13.8, "partly_crystallised": false, "strongest_bragg_peak_of_the_cations": 0.227, "barriers_ev": {"electrons": 2.572, "holes": 1.501}, "r2scan_gap_at_one_k_point_ev": 2.351, "largest_force_left_ev_angstrom": 0.087, "structure_from_learned_potential": {"lattice_angstrom": [[9.228, 5.328, 0.0], [-9.228, 5.328, 0.0], [0.0, 0.0, 46.87]], "sites_fractional": [["Si", 0.0025, 0.5017, 0.5839], ["Si", 0.175, 0.8358, 0.5854], ["Si", 0.9975, 0.9945, 0.5879], ["Si", 0.1674, 0.3397, 0.5858], ["Si", 0.3335, 0.6661, 0.5805], ["Si", 0.3331, 0.1643, 0.5834], ["Si", 0.5008, 0.4989, 0.5849], ["Si", 0.6677, 0.8298, 0.5858], ["Si", 0.5022, 0.001, 0.5857], ["Si", 0.6597, 0.328, 0.5843], ["Si", 0.8367, 0.6603, 0.5846], ["Si", 0.8332, 0.1674, 0.5867], ["C", 0.1665, 0.6676, 0.5698], ["C", 0.3366, 0.9999, 0.5706], ["C", 0.1635, 0.1666, 0.5733], ["C", 0.3345, 0.4991, 0.5706], ["C", 0.5027, 0.8341, 0.5717], ["C", 0.4978, 0.3322, 0.5703], ["C", 0.6709, 0.6648, 0.572], ["C", 0.8341, 0.9996, 0.573], ["C", 0.6675, 0.1654, 0.5718], ["C", 0.8323, 0.4949, 0.5717], ["C", 0.0026, 0.8312, 0.5729], ["C", 0.9993, 0.3333, 0.5717], ["Si", 0.1661, 0.667, 0.5302], ["Si", 0.3341, 0.9999, 0.5308], ["Si", 0.1653, 0.1667, 0.5319], ["Si", 0.3333, 0.4989, 0.5305], ["Si", 0.5011, 0.8342, 0.531], ["Si", 0.4995, 0.333, 0.5306], ["Si", 0.6678, 0.6665, 0.5313], ["Si", 0.8338, 0.0002, 0.532], ["Si", 0.6667, 0.1662, 0.5313], ["Si", 0.8331, 0.4991, 0.5309], ["Si", 0.0003, 0.8333, 0.5316], ["Si", 0.9996, 0.333, 0.5312], ["C", 0.1667, 0.5, 0.5176], ["C", 0.3333, 0.8333, 0.5176], ["C", 0.1667, 1.0, 0.5176], ["C", 0.3333, 0.3333, 0.5176], ["C", 0.5, 0.6667, 0.5176], ["C", 0.5, 0.1667, 0.5176], ["C", 0.6667, 0.5, 0.5176], ["C", 0.8333, 0.8333, 0.5176], ["C", 0.6667, 1.0, 0.5176], ["C", 0.8333, 0.3333, 0.5176], ["C", 0.0, 0.6667, 0.5176], ["C", 0.0, 0.1667, 0.5176], ["Si", 0.1667, 0.5, 0.4772], ["Si", 0.3333, 0.8333, 0.4772], ["Si", 0.1667, 1.0, 0.4772], ["Si", 0.3333, 0.3333, 0.4772], ["Si", 0.5, 0.6667, 0.4772], ["Si", 0.5, 0.1667, 0.4772], ["Si", 0.6667, 0.5, 0.4772], ["Si", 0.8333, 0.8333, 0.4772], ["Si", 0.6667, 1.0, 0.4772], ["Si", 0.8333, 0.3333, 0.4772], ["Si", 0.0, 0.6667, 0.4772], ["Si", 0.0, 0.1667, 0.4772], ["C", 0.1667, 0.6667, 0.4638], ["C", 0.3333, 0.0, 0.4638], ["C", 0.1667, 0.1667, 0.4638], ["C", 0.3333, 0.5, 0.4638], ["C", 0.5, 0.8333, 0.4638], ["C", 0.5, 0.3333, 0.4638], ["C", 0.6667, 0.6667, 0.4638], ["C", 0.8333, 0.0, 0.4638], ["C", 0.6667, 0.1667, 0.4638], ["C", 0.8333, 0.5, 0.4638], ["C", 0.0, 0.8333, 0.4638], ["C", 0.0, 0.3333, 0.4638], ["Si", 0.1667, 0.6667, 0.4235], ["Si", 0.3333, 0.0, 0.4235], ["Si", 0.1667, 0.1667, 0.4235], ["Si", 0.3333, 0.5, 0.4235], ["Si", 0.5, 0.8333, 0.4235], ["Si", 0.5, 0.3333, 0.4235], ["Si", 0.6667, 0.6667, 0.4235], ["Si", 0.8333, 0.0, 0.4235], ["Si", 0.6667, 0.1667, 0.4235], ["Si", 0.8333, 0.5, 0.4235], ["Si", 0.0, 0.8333, 0.4235], ["Si", 0.0, 0.3333, 0.4235], ["C", 1.0, 0.5, 0.4102], ["C", 0.1667, 0.8333, 0.4102], ["C", 0.0, 0.0, 0.4102], ["C", 0.1667, 0.3333, 0.4102], ["C", 0.3333, 0.6667, 0.4102], ["C", 0.3333, 0.1667, 0.4102], ["C", 0.5, 0.5, 0.4102], ["C", 0.6667, 0.8333, 0.4102], ["C", 0.5, 1.0, 0.4102], ["C", 0.6667, 0.3333, 0.4102], ["C", 0.8333, 0.6667, 0.4102], ["C", 0.8333, 0.1667, 0.4102], ["Si", 1.0, 0.5, 0.3698], ["Si", 0.1667, 0.8333, 0.3698], ["Si", 0.0, 0.0, 0.3698], ["Si", 0.1667, 0.3333, 0.3698], ["Si", 0.3333, 0.6667, 0.3698], ["Si", 0.3333, 0.1667, 0.3698], ["Si", 0.5, 0.5, 0.3698], ["Si", 0.6667, 0.8333, 0.3698], ["Si", 0.5, 1.0, 0.3698], ["Si", 0.6667, 0.3333, 0.3698], ["Si", 0.8333, 0.6667, 0.3698], ["Si", 0.8333, 0.1667, 0.3698], ["C", 0.1667, 0.6667, 0.3563], ["C", 0.3333, 0.0, 0.3563], ["C", 0.1667, 0.1667, 0.3563], ["C", 0.3333, 0.5, 0.3563], ["C", 0.5, 0.8333, 0.3563], ["C", 0.5, 0.3333, 0.3563], ["C", 0.6667, 0.6667, 0.3563], ["C", 0.8333, 0.0, 0.3563], ["C", 0.6667, 0.1667, 0.3563], ["C", 0.8333, 0.5, 0.3563], ["C", 0.0, 0.8333, 0.3563], ["C", 0.0, 0.3333, 0.3563], ["H", 0.1667, 0.6667, 0.3335], ["H", 0.3333, 0.0, 0.3335], ["H", 0.1667, 0.1667, 0.3335], ["H", 0.3333, 0.5, 0.3335], ["H", 0.5, 0.8333, 0.3335], ["H", 0.5, 0.3333, 0.3335], ["H", 0.6667, 0.6667, 0.3335], ["H", 0.8333, 0.0, 0.3335], ["H", 0.6667, 0.1667, 0.3335], ["H", 0.8333, 0.5, 0.3335], ["H", 0.0, 0.8333, 0.3335], ["H", 0.0, 0.3333, 0.3335], ["Si", 0.999, 0.4972, 0.0012], ["Si", 0.1677, 0.8343, 0.0012], ["Si", 0.9971, 0.9971, 0.9991], ["Si", 0.1632, 0.3357, 0.0003], ["Si", 0.3318, 0.6676, 0.0011], ["Si", 0.3428, 0.175, 0.9978], ["Si", 0.5006, 0.5104, 0.9996], ["Si", 0.6706, 0.8334, 0.0015], ["Si", 0.4966, 0.9955, 0.0003], ["Si", 0.6634, 0.3353, 0.9991], ["Si", 0.8316, 0.6678, 0.9999], ["Si", 0.8372, 0.1709, 0.0009], ["C", 0.1649, 0.6667, 0.0139], ["C", 0.3347, 0.0041, 0.0129], ["C", 0.1686, 0.1672, 0.0101], ["C", 0.3293, 0.5007, 0.0134], ["C", 0.5014, 0.8327, 0.0134], ["C", 0.5009, 0.3395, 0.0129], ["C", 0.6677, 0.6685, 0.0151], ["C", 0.8357, 0.0034, 0.0137], ["C", 0.6647, 0.1661, 0.0116], ["C", 0.8321, 0.4994, 0.0123], ["C", 0.0019, 0.8348, 0.0133], ["C", 0.9997, 0.3339, 0.0154], ["Si", 0.166, 0.6663, 0.0542], ["Si", 0.3336, 0.0015, 0.0536], ["Si", 0.1672, 0.1664, 0.0528], ["Si", 0.3325, 0.5002, 0.0538], ["Si", 0.5004, 0.833, 0.054], ["Si", 0.5003, 0.3346, 0.0534], ["Si", 0.6667, 0.6666, 0.0542], ["Si", 0.8341, 0.0006, 0.0539], ["Si", 0.6661, 0.1665, 0.0533], ["Si", 0.8325, 0.4998, 0.0534], ["Si", 0.0002, 0.8337, 0.0537], ["Si", 0.0002, 0.3335, 0.0547], ["C", 0.1667, 0.5, 0.067], ["C", 0.3333, 0.8333, 0.067], ["C", 0.1667, 1.0, 0.067], ["C", 0.3333, 0.3333, 0.067], ["C", 0.5, 0.6667, 0.067], ["C", 0.5, 0.1667, 0.067], ["C", 0.6667, 0.5, 0.067], ["C", 0.8333, 0.8333, 0.067], ["C", 0.6667, 1.0, 0.067], ["C", 0.8333, 0.3333, 0.067], ["C", 0.0, 0.6667, 0.067], ["C", 0.0, 0.1667, 0.067], ["Si", 0.1667, 0.5, 0.1074], ["Si", 0.3333, 0.8333, 0.1074], ["Si", 0.1667, 1.0, 0.1074], ["Si", 0.3333, 0.3333, 0.1074], ["Si", 0.5, 0.6667, 0.1074], ["Si", 0.5, 0.1667, 0.1074], ["Si", 0.6667, 0.5, 0.1074], ["Si", 0.8333, 0.8333, 0.1074], ["Si", 0.6667, 1.0, 0.1074], ["Si", 0.8333, 0.3333, 0.1074], ["Si", 0.0, 0.6667, 0.1074], ["Si", 0.0, 0.1667, 0.1074], ["C", 0.1667, 0.6667, 0.1209], ["C", 0.3333, 0.0, 0.1209], ["C", 0.1667, 0.1667, 0.1209], ["C", 0.3333, 0.5, 0.1209], ["C", 0.5, 0.8333, 0.1209], ["C", 0.5, 0.3333, 0.1209], ["C", 0.6667, 0.6667, 0.1209], ["C", 0.8333, 0.0, 0.1209], ["C", 0.6667, 0.1667, 0.1209], ["C", 0.8333, 0.5, 0.1209], ["C", 0.0, 0.8333, 0.1209], ["C", 0.0, 0.3333, 0.1209], ["Si", 0.1667, 0.6667, 0.1612], ["Si", 0.3333, 0.0, 0.1612], ["Si", 0.1667, 0.1667, 0.1612], ["Si", 0.3333, 0.5, 0.1612], ["Si", 0.5, 0.8333, 0.1612], ["Si", 0.5, 0.3333, 0.1612], ["Si", 0.6667, 0.6667, 0.1612], ["Si", 0.8333, 0.0, 0.1612], ["Si", 0.6667, 0.1667, 0.1612], ["Si", 0.8333, 0.5, 0.1612], ["Si", 0.0, 0.8333, 0.1612], ["Si", 0.0, 0.3333, 0.1612], ["C", 1.0, 0.5, 0.1745], ["C", 0.1667, 0.8333, 0.1745], ["C", 0.0, 0.0, 0.1745], ["C", 0.1667, 0.3333, 0.1745], ["C", 0.3333, 0.6667, 0.1745], ["C", 0.3333, 0.1667, 0.1745], ["C", 0.5, 0.5, 0.1745], ["C", 0.6667, 0.8333, 0.1745], ["C", 0.5, 1.0, 0.1745], ["C", 0.6667, 0.3333, 0.1745], ["C", 0.8333, 0.6667, 0.1745], ["C", 0.8333, 0.1667, 0.1745], ["Si", 1.0, 0.5, 0.2149], ["Si", 0.1667, 0.8333, 0.2149], ["Si", 0.0, 0.0, 0.2149], ["Si", 0.1667, 0.3333, 0.2149], ["Si", 0.3333, 0.6667, 0.2149], ["Si", 0.3333, 0.1667, 0.2149], ["Si", 0.5, 0.5, 0.2149], ["Si", 0.6667, 0.8333, 0.2149], ["Si", 0.5, 1.0, 0.2149], ["Si", 0.6667, 0.3333, 0.2149], ["Si", 0.8333, 0.6667, 0.2149], ["Si", 0.8333, 0.1667, 0.2149], ["C", 0.1667, 0.6667, 0.2283], ["C", 0.3333, 0.0, 0.2283], ["C", 0.1667, 0.1667, 0.2283], ["C", 0.3333, 0.5, 0.2283], ["C", 0.5, 0.8333, 0.2283], ["C", 0.5, 0.3333, 0.2283], ["C", 0.6667, 0.6667, 0.2283], ["C", 0.8333, 0.0, 0.2283], ["C", 0.6667, 0.1667, 0.2283], ["C", 0.8333, 0.5, 0.2283], ["C", 0.0, 0.8333, 0.2283], ["C", 0.0, 0.3333, 0.2283], ["H", 0.1667, 0.6667, 0.2512], ["H", 0.3333, 0.0, 0.2512], ["H", 0.1667, 0.1667, 0.2512], ["H", 0.3333, 0.5, 0.2512], ["H", 0.5, 0.8333, 0.2512], ["H", 0.5, 0.3333, 0.2512], ["H", 0.6667, 0.6667, 0.2512], ["H", 0.8333, 0.0, 0.2512], ["H", 0.6667, 0.1667, 0.2512], ["H", 0.8333, 0.5, 0.2512], ["H", 0.0, 0.8333, 0.2512], ["H", 0.0, 0.3333, 0.2512], ["O", 0.8087, 0.2956, 0.7646], ["Sc", 0.1862, 0.0094, 0.6457], ["Sc", 0.0051, 0.4677, 0.7739], ["O", 0.7998, 0.0626, 0.7772], ["Sc", 0.8058, 0.8129, 0.6464], ["O", 0.5076, 0.0007, 0.6209], ["O", 0.8938, 0.8144, 0.7839], ["O", 0.3375, 0.3149, 0.8246], ["O", 0.1046, 0.0584, 0.7585], ["O", 0.0305, 0.2929, 0.6816], ["O", 0.3136, 0.6583, 0.6158], ["P", 0.7004, 0.9972, 0.6883], ["O", 0.9999, 0.4722, 0.9662], ["O", 0.5398, 0.6467, 0.7085], ["Sc", 0.4723, 0.2818, 0.7081], ["P", 0.9151, 0.2666, 0.7049], ["P", 0.156, 0.0953, 0.7266], ["O", 0.4724, 0.6396, 0.817], ["O", 0.5188, 0.777, 0.7717], ["Sc", 0.7838, 0.6134, 0.772], ["O", 0.7738, 0.6908, 0.6843], ["O", 0.6953, 0.8395, 0.9666], ["O", 0.0067, 0.6889, 0.6641], ["O", 0.3771, 0.1931, 0.9623], ["N", 0.2388, 0.5842, 0.6646], ["P", 0.1816, 0.5241, 0.6341], ["O", 0.6384, 0.319, 0.6188], ["O", 0.4918, 0.5369, 0.9666], ["O", 0.4931, 0.2338, 0.7516], ["O", 0.566, 0.065, 0.772], ["O", 0.9953, 0.3368, 0.9205], ["Sc", 0.4655, 0.7582, 0.7314], ["O", 0.6536, 0.9061, 0.819], ["P", 0.5245, 0.7932, 0.805], ["O", 0.2426, 0.679, 0.8521], ["N", 0.2449, 0.2742, 0.7238], ["O", 0.6468, 0.3267, 0.9638], ["O", 0.5295, 0.9786, 0.8757], ["O", 0.8196, 0.4392, 0.66], ["O", 0.3259, 0.6919, 0.9658], ["P", 0.8287, 0.8225, 0.9525], ["O", 0.4517, 0.1766, 0.8037], ["Sc", 0.6658, 0.1955, 0.6483], ["P", 0.4459, 0.1135, 0.7727], ["P", 0.6792, 0.6434, 0.7113], ["N", 0.277, 0.059, 0.7151], ["O", 0.5217, 0.1663, 0.9211], ["O", 0.8643, 0.1988, 0.966], ["Sc", 0.9231, 0.5921, 0.7064], ["O", 0.4021, 0.457, 0.7638], ["N", 0.8279, 0.685, 0.9646], ["O", 0.4995, 0.4942, 0.6191], ["Sc", 0.5723, 0.6102, 0.9273], ["O", 0.6666, 0.8138, 0.6203], ["O", 0.6795, 0.9303, 0.7184], ["P", 0.9247, 0.5702, 0.6424], ["N", 0.992, 0.978, 0.6252], ["N", 0.0266, 0.5286, 0.6218], ["O", 0.8149, 0.9781, 0.6708], ["O", 0.9361, 0.4374, 0.8155], ["P", 0.2536, 0.9007, 0.707], ["O", 0.3149, 0.8198, 0.921], ["P", 0.3388, 0.1737, 0.8274], ["Sc", 0.3147, 0.4587, 0.8023], ["N", 0.1602, 0.3719, 0.6226], ["O", 0.0122, 0.0079, 0.7111], ["O", 0.9393, 0.5929, 0.7552], ["O", 0.7663, 0.742, 0.7369], ["O", 0.7164, 0.4489, 0.8039], ["O", 0.716, 0.1987, 0.8122], ["O", 0.447, 0.4118, 0.6805], ["Sc", 0.0058, 0.1656, 0.6465], ["O", 0.8344, 0.1758, 0.6219], ["O", 0.526, 0.3977, 0.9247], ["O", 0.3987, 0.1623, 0.8557], ["O", 0.1028, 0.781, 0.7154], ["O", 0.4697, 0.6635, 0.9028], ["O", 0.943, 0.4179, 0.7134], ["Sc", 0.3676, 0.8258, 0.6478], ["O", 0.3917, 0.8261, 0.8111], ["O", 0.3669, 0.8681, 0.7197], ["O", 0.3044, 0.9757, 0.7702], ["O", 0.2006, 0.8485, 0.62], ["P", 0.325, 0.8267, 0.9523], ["O", 0.1367, 0.3381, 0.9654], ["Sc", 0.103, 0.9043, 0.7895], ["O", 0.6713, 0.4977, 0.7203], ["P", 0.5168, 0.2731, 0.9414], ["O", 0.2004, 0.5733, 0.8015], ["O", 0.7253, 0.3423, 0.8527], ["O", 0.1987, 0.1929, 0.6613], ["P", 0.2336, 0.7061, 0.8207], ["O", 0.9311, 0.186, 0.7296], ["P", 0.7327, 0.1552, 0.7809], ["Sc", 0.4625, 0.3291, 0.6438], ["O", 0.2753, 0.5232, 0.7259], ["O", 0.8482, 0.6385, 0.6218], ["P", 0.999, 0.3363, 0.9512], ["O", 0.1925, 0.8326, 0.9657], ["O", 0.2744, 0.9099, 0.6738], ["O", 0.4647, 0.9618, 0.965], ["O", 0.5565, 0.9252, 0.6721], ["P", 0.7745, 0.3688, 0.822], ["Sc", 0.8735, 0.971, 0.7476], ["Sc", 0.401, 0.7779, 0.8841], ["O", 0.1895, 0.048, 0.821], ["P", 0.2635, 0.4007, 0.7456], ["O", 0.7885, 0.8059, 0.9216], ["Sc", 0.2613, 0.4088, 0.6839], ["Sc", 0.5651, 0.1663, 0.8773], ["N", 0.7579, 0.1693, 0.6893], ["O", 0.5199, 0.2143, 0.6718], ["O", 0.1284, 0.7556, 0.8125], ["O", 0.1444, 0.3659, 0.7684], ["O", 0.3329, 0.1545, 0.6182], ["O", 0.9672, 0.9704, 0.9637]]}, "structure_after_r2scan": {"lattice_angstrom": [[9.228, 5.328, 0.0], [-9.228, 5.328, 0.0], [0.0, 0.0, 46.87]], "sites_fractional": [["Si", 0.0018, 0.5013, 0.5839], ["Si", 0.1741, 0.8357, 0.5855], ["Si", 0.9971, 0.9943, 0.5877], ["Si", 0.1666, 0.3398, 0.5855], ["Si", 0.3327, 0.6656, 0.5807], ["Si", 0.3323, 0.1646, 0.5834], ["Si", 0.4999, 0.4988, 0.5847], ["Si", 0.6672, 0.8293, 0.5857], ["Si", 0.5009, 0.0002, 0.5856], ["Si", 0.657, 0.3271, 0.5839], ["Si", 0.8361, 0.6597, 0.5849], ["Si", 0.832, 0.1672, 0.5862], ["C", 0.1661, 0.6674, 0.57], ["C", 0.3357, 0.0, 0.5707], ["C", 0.163, 0.1665, 0.5731], ["C", 0.3342, 0.4997, 0.5704], ["C", 0.5018, 0.8333, 0.5717], ["C", 0.4962, 0.3321, 0.57], ["C", 0.6705, 0.6645, 0.5719], ["C", 0.8332, 0.9993, 0.5728], ["C", 0.6663, 0.1649, 0.5716], ["C", 0.8312, 0.4944, 0.5718], ["C", 0.0017, 0.8304, 0.5729], ["C", 0.9983, 0.3331, 0.5714], ["Si", 0.1661, 0.6671, 0.5304], ["Si", 0.334, 0.9998, 0.5309], ["Si", 0.1651, 0.1667, 0.5319], ["Si", 0.3332, 0.499, 0.5306], ["Si", 0.501, 0.834, 0.5311], ["Si", 0.499, 0.333, 0.5306], ["Si", 0.6679, 0.6663, 0.5314], ["Si", 0.8337, 0.0001, 0.532], ["Si", 0.6664, 0.166, 0.5313], ["Si", 0.8329, 0.4988, 0.531], ["Si", 0.0003, 0.8331, 0.5318], ["Si", 0.9993, 0.333, 0.5312], ["C", 0.1667, 0.5, 0.5176], ["C", 0.3333, 0.8333, 0.5176], ["C", 0.1667, 1.0, 0.5176], ["C", 0.3333, 0.3333, 0.5176], ["C", 0.5, 0.6667, 0.5176], ["C", 0.5, 0.1667, 0.5176], ["C", 0.6667, 0.5, 0.5176], ["C", 0.8333, 0.8333, 0.5176], ["C", 0.6667, 1.0, 0.5176], ["C", 0.8333, 0.3333, 0.5176], ["C", 0.0, 0.6667, 0.5176], ["C", 0.0, 0.1667, 0.5176], ["Si", 0.1667, 0.5, 0.4772], ["Si", 0.3333, 0.8333, 0.4772], ["Si", 0.1667, 1.0, 0.4772], ["Si", 0.3333, 0.3333, 0.4772], ["Si", 0.5, 0.6667, 0.4772], ["Si", 0.5, 0.1667, 0.4772], ["Si", 0.6667, 0.5, 0.4772], ["Si", 0.8333, 0.8333, 0.4772], ["Si", 0.6667, 1.0, 0.4772], ["Si", 0.8333, 0.3333, 0.4772], ["Si", 0.0, 0.6667, 0.4772], ["Si", 0.0, 0.1667, 0.4772], ["C", 0.1667, 0.6667, 0.4638], ["C", 0.3333, 0.0, 0.4638], ["C", 0.1667, 0.1667, 0.4638], ["C", 0.3333, 0.5, 0.4638], ["C", 0.5, 0.8333, 0.4638], ["C", 0.5, 0.3333, 0.4638], ["C", 0.6667, 0.6667, 0.4638], ["C", 0.8333, 0.0, 0.4638], ["C", 0.6667, 0.1667, 0.4638], ["C", 0.8333, 0.5, 0.4638], ["C", 0.0, 0.8333, 0.4638], ["C", 0.0, 0.3333, 0.4638], ["Si", 0.1667, 0.6667, 0.4235], ["Si", 0.3333, 0.0, 0.4235], ["Si", 0.1667, 0.1667, 0.4235], ["Si", 0.3333, 0.5, 0.4235], ["Si", 0.5, 0.8333, 0.4235], ["Si", 0.5, 0.3333, 0.4235], ["Si", 0.6667, 0.6667, 0.4235], ["Si", 0.8333, 0.0, 0.4235], ["Si", 0.6667, 0.1667, 0.4235], ["Si", 0.8333, 0.5, 0.4235], ["Si", 0.0, 0.8333, 0.4235], ["Si", 0.0, 0.3333, 0.4235], ["C", 1.0, 0.5, 0.4102], ["C", 0.1667, 0.8333, 0.4102], ["C", 0.0, 0.0, 0.4102], ["C", 0.1667, 0.3333, 0.4102], ["C", 0.3333, 0.6667, 0.4102], ["C", 0.3333, 0.1667, 0.4102], ["C", 0.5, 0.5, 0.4102], ["C", 0.6667, 0.8333, 0.4102], ["C", 0.5, 1.0, 0.4102], ["C", 0.6667, 0.3333, 0.4102], ["C", 0.8333, 0.6667, 0.4102], ["C", 0.8333, 0.1667, 0.4102], ["Si", 1.0, 0.5, 0.3698], ["Si", 0.1667, 0.8333, 0.3698], ["Si", 0.0, 0.0, 0.3698], ["Si", 0.1667, 0.3333, 0.3698], ["Si", 0.3333, 0.6667, 0.3698], ["Si", 0.3333, 0.1667, 0.3698], ["Si", 0.5, 0.5, 0.3698], ["Si", 0.6667, 0.8333, 0.3698], ["Si", 0.5, 1.0, 0.3698], ["Si", 0.6667, 0.3333, 0.3698], ["Si", 0.8333, 0.6667, 0.3698], ["Si", 0.8333, 0.1667, 0.3698], ["C", 0.1667, 0.6667, 0.3563], ["C", 0.3333, 0.0, 0.3563], ["C", 0.1667, 0.1667, 0.3563], ["C", 0.3333, 0.5, 0.3563], ["C", 0.5, 0.8333, 0.3563], ["C", 0.5, 0.3333, 0.3563], ["C", 0.6667, 0.6667, 0.3563], ["C", 0.8333, 0.0, 0.3563], ["C", 0.6667, 0.1667, 0.3563], ["C", 0.8333, 0.5, 0.3563], ["C", 0.0, 0.8333, 0.3563], ["C", 0.0, 0.3333, 0.3563], ["H", 0.1667, 0.6667, 0.3335], ["H", 0.3333, 0.0, 0.3335], ["H", 0.1667, 0.1667, 0.3335], ["H", 0.3333, 0.5, 0.3335], ["H", 0.5, 0.8333, 0.3335], ["H", 0.5, 0.3333, 0.3335], ["H", 0.6667, 0.6667, 0.3335], ["H", 0.8333, 0.0, 0.3335], ["H", 0.6667, 0.1667, 0.3335], ["H", 0.8333, 0.5, 0.3335], ["H", 0.0, 0.8333, 0.3335], ["H", 0.0, 0.3333, 0.3335], ["Si", 0.9989, 0.4969, 0.0009], ["Si", 0.1678, 0.8339, 0.0009], ["Si", 0.9976, 0.9973, 0.9991], ["Si", 0.1633, 0.3352, 1.0], ["Si", 0.3321, 0.6671, 0.001], ["Si", 0.3427, 0.1741, 0.9979], ["Si", 0.5001, 0.5085, 0.9994], ["Si", 0.6702, 0.8329, 0.0012], ["Si", 0.4969, 0.9953, 0.0005], ["Si", 0.6634, 0.3345, 0.9993], ["Si", 0.831, 0.6676, 0.9992], ["Si", 0.837, 0.1704, 0.0007], ["C", 0.1648, 0.6661, 0.0138], ["C", 0.3346, 0.0036, 0.013], ["C", 0.1688, 0.1672, 0.01], ["C", 0.3293, 0.5, 0.0132], ["C", 0.5016, 0.8324, 0.0135], ["C", 0.501, 0.3385, 0.0131], ["C", 0.6671, 0.6677, 0.0148], ["C", 0.8354, 0.0031, 0.0136], ["C", 0.665, 0.1657, 0.0117], ["C", 0.8322, 0.4994, 0.0121], ["C", 0.002, 0.8343, 0.0131], ["C", 0.9997, 0.3335, 0.0153], ["Si", 0.1658, 0.666, 0.054], ["Si", 0.3335, 0.0013, 0.0536], ["Si", 0.1672, 0.1664, 0.0527], ["Si", 0.3323, 0.5001, 0.0536], ["Si", 0.5006, 0.8328, 0.0539], ["Si", 0.5002, 0.3345, 0.0533], ["Si", 0.6666, 0.6665, 0.054], ["Si", 0.834, 0.0006, 0.0538], ["Si", 0.6661, 0.1662, 0.0533], ["Si", 0.8326, 0.4999, 0.0532], ["Si", 0.0003, 0.8335, 0.0535], ["Si", 0.0002, 0.3334, 0.0545], ["C", 0.1667, 0.5, 0.067], ["C", 0.3333, 0.8333, 0.067], ["C", 0.1667, 1.0, 0.067], ["C", 0.3333, 0.3333, 0.067], ["C", 0.5, 0.6667, 0.067], ["C", 0.5, 0.1667, 0.067], ["C", 0.6667, 0.5, 0.067], ["C", 0.8333, 0.8333, 0.067], ["C", 0.6667, 1.0, 0.067], ["C", 0.8333, 0.3333, 0.067], ["C", 0.0, 0.6667, 0.067], ["C", 0.0, 0.1667, 0.067], ["Si", 0.1667, 0.5, 0.1074], ["Si", 0.3333, 0.8333, 0.1074], ["Si", 0.1667, 1.0, 0.1074], ["Si", 0.3333, 0.3333, 0.1074], ["Si", 0.5, 0.6667, 0.1074], ["Si", 0.5, 0.1667, 0.1074], ["Si", 0.6667, 0.5, 0.1074], ["Si", 0.8333, 0.8333, 0.1074], ["Si", 0.6667, 1.0, 0.1074], ["Si", 0.8333, 0.3333, 0.1074], ["Si", 0.0, 0.6667, 0.1074], ["Si", 0.0, 0.1667, 0.1074], ["C", 0.1667, 0.6667, 0.1209], ["C", 0.3333, 0.0, 0.1209], ["C", 0.1667, 0.1667, 0.1209], ["C", 0.3333, 0.5, 0.1209], ["C", 0.5, 0.8333, 0.1209], ["C", 0.5, 0.3333, 0.1209], ["C", 0.6667, 0.6667, 0.1209], ["C", 0.8333, 0.0, 0.1209], ["C", 0.6667, 0.1667, 0.1209], ["C", 0.8333, 0.5, 0.1209], ["C", 0.0, 0.8333, 0.1209], ["C", 0.0, 0.3333, 0.1209], ["Si", 0.1667, 0.6667, 0.1612], ["Si", 0.3333, 0.0, 0.1612], ["Si", 0.1667, 0.1667, 0.1612], ["Si", 0.3333, 0.5, 0.1612], ["Si", 0.5, 0.8333, 0.1612], ["Si", 0.5, 0.3333, 0.1612], ["Si", 0.6667, 0.6667, 0.1612], ["Si", 0.8333, 0.0, 0.1612], ["Si", 0.6667, 0.1667, 0.1612], ["Si", 0.8333, 0.5, 0.1612], ["Si", 0.0, 0.8333, 0.1612], ["Si", 0.0, 0.3333, 0.1612], ["C", 1.0, 0.5, 0.1745], ["C", 0.1667, 0.8333, 0.1745], ["C", 0.0, 0.0, 0.1745], ["C", 0.1667, 0.3333, 0.1745], ["C", 0.3333, 0.6667, 0.1745], ["C", 0.3333, 0.1667, 0.1745], ["C", 0.5, 0.5, 0.1745], ["C", 0.6667, 0.8333, 0.1745], ["C", 0.5, 1.0, 0.1745], ["C", 0.6667, 0.3333, 0.1745], ["C", 0.8333, 0.6667, 0.1745], ["C", 0.8333, 0.1667, 0.1745], ["Si", 1.0, 0.5, 0.2149], ["Si", 0.1667, 0.8333, 0.2149], ["Si", 0.0, 0.0, 0.2149], ["Si", 0.1667, 0.3333, 0.2149], ["Si", 0.3333, 0.6667, 0.2149], ["Si", 0.3333, 0.1667, 0.2149], ["Si", 0.5, 0.5, 0.2149], ["Si", 0.6667, 0.8333, 0.2149], ["Si", 0.5, 1.0, 0.2149], ["Si", 0.6667, 0.3333, 0.2149], ["Si", 0.8333, 0.6667, 0.2149], ["Si", 0.8333, 0.1667, 0.2149], ["C", 0.1667, 0.6667, 0.2283], ["C", 0.3333, 0.0, 0.2283], ["C", 0.1667, 0.1667, 0.2283], ["C", 0.3333, 0.5, 0.2283], ["C", 0.5, 0.8333, 0.2283], ["C", 0.5, 0.3333, 0.2283], ["C", 0.6667, 0.6667, 0.2283], ["C", 0.8333, 0.0, 0.2283], ["C", 0.6667, 0.1667, 0.2283], ["C", 0.8333, 0.5, 0.2283], ["C", 0.0, 0.8333, 0.2283], ["C", 0.0, 0.3333, 0.2283], ["H", 0.1667, 0.6667, 0.2512], ["H", 0.3333, 0.0, 0.2512], ["H", 0.1667, 0.1667, 0.2512], ["H", 0.3333, 0.5, 0.2512], ["H", 0.5, 0.8333, 0.2512], ["H", 0.5, 0.3333, 0.2512], ["H", 0.6667, 0.6667, 0.2512], ["H", 0.8333, 0.0, 0.2512], ["H", 0.6667, 0.1667, 0.2512], ["H", 0.8333, 0.5, 0.2512], ["H", 0.0, 0.8333, 0.2512], ["H", 0.0, 0.3333, 0.2512], ["O", 0.8172, 0.3023, 0.7669], ["Sc", 0.1864, 0.013, 0.6458], ["Sc", 0.0125, 0.4728, 0.7777], ["O", 0.7988, 0.063, 0.777], ["Sc", 0.8048, 0.8108, 0.6462], ["O", 0.5044, 0.999, 0.6208], ["O", 0.8973, 0.7896, 0.791], ["O", 0.349, 0.3205, 0.8281], ["O", 0.0922, 0.0467, 0.758], ["O", 0.0235, 0.2917, 0.6809], ["O", 0.3126, 0.6572, 0.6161], ["P", 0.6949, 0.9936, 0.6871], ["O", 0.9991, 0.4715, 0.9658], ["O", 0.5449, 0.6441, 0.7128], ["Sc", 0.4739, 0.2843, 0.7084], ["P", 0.9054, 0.2663, 0.7034], ["P", 0.1544, 0.0951, 0.727], ["O", 0.4814, 0.6365, 0.816], ["O", 0.5288, 0.7802, 0.7715], ["Sc", 0.7859, 0.6076, 0.7751], ["O", 0.7751, 0.7025, 0.6857], ["O", 0.6954, 0.84, 0.9661], ["O", 0.9986, 0.6762, 0.6658], ["O", 0.3772, 0.1918, 0.9624], ["N", 0.2375, 0.5806, 0.6648], ["P", 0.1803, 0.5222, 0.6342], ["O", 0.627, 0.3134, 0.6179], ["O", 0.491, 0.5307, 0.9663], ["O", 0.498, 0.2416, 0.7525], ["O", 0.5712, 0.0739, 0.7731], ["O", 0.9936, 0.3357, 0.9203], ["Sc", 0.4642, 0.757, 0.7319], ["O", 0.667, 0.9013, 0.819], ["P", 0.5362, 0.792, 0.8049], ["O", 0.2593, 0.6865, 0.8533], ["N", 0.2409, 0.2744, 0.7253], ["O", 0.6474, 0.3259, 0.964], ["O", 0.5428, 0.9772, 0.8766], ["O", 0.8088, 0.4269, 0.6571], ["O", 0.3271, 0.692, 0.9656], ["P", 0.8307, 0.8265, 0.9522], ["O", 0.4583, 0.185, 0.8048], ["Sc", 0.6608, 0.1963, 0.6473], ["P", 0.4504, 0.1218, 0.7739], ["P", 0.6897, 0.6515, 0.7136], ["N", 0.2788, 0.0638, 0.7155], ["O", 0.5221, 0.1597, 0.9223], ["O", 0.8633, 0.1982, 0.9657], ["Sc", 0.9274, 0.5986, 0.7105], ["O", 0.3974, 0.4522, 0.7659], ["N", 0.8259, 0.686, 0.9639], ["O", 0.4973, 0.4937, 0.6188], ["Sc", 0.5822, 0.6073, 0.928], ["O", 0.6682, 0.8133, 0.6201], ["O", 0.6793, 0.9283, 0.7174], ["P", 0.9213, 0.5643, 0.6428], ["N", 0.9926, 0.9793, 0.6251], ["N", 0.0274, 0.5297, 0.6219], ["O", 0.8106, 0.978, 0.6696], ["O", 0.9435, 0.437, 0.819], ["P", 0.2563, 0.9055, 0.7077], ["O", 0.3208, 0.8222, 0.9212], ["P", 0.3455, 0.1764, 0.8293], ["Sc", 0.3148, 0.4543, 0.8047], ["N", 0.1591, 0.3717, 0.6221], ["O", 0.0152, 0.017, 0.7096], ["O", 0.9468, 0.5924, 0.7567], ["O", 0.7819, 0.75, 0.7389], ["O", 0.7221, 0.4445, 0.8068], ["O", 0.7232, 0.1978, 0.8142], ["O", 0.4456, 0.4145, 0.6816], ["Sc", 0.0019, 0.1657, 0.6459], ["O", 0.8331, 0.1754, 0.6214], ["O", 0.5288, 0.3924, 0.9244], ["O", 0.4046, 0.1545, 0.8568], ["O", 0.1065, 0.7885, 0.717], ["O", 0.4773, 0.6609, 0.9044], ["O", 0.9298, 0.4153, 0.7114], ["Sc", 0.3617, 0.8246, 0.6475], ["O", 0.4058, 0.8278, 0.8113], ["O", 0.3702, 0.8729, 0.7199], ["O", 0.3085, 0.985, 0.771], ["O", 0.199, 0.849, 0.6203], ["P", 0.3273, 0.8275, 0.9525], ["O", 0.1354, 0.3368, 0.965], ["Sc", 0.1046, 0.905, 0.7913], ["O", 0.6847, 0.5053, 0.721], ["P", 0.5172, 0.269, 0.9418], ["O", 0.2094, 0.5758, 0.8035], ["O", 0.7308, 0.3377, 0.8555], ["O", 0.1996, 0.1981, 0.6614], ["P", 0.2487, 0.7127, 0.822], ["O", 0.9228, 0.1888, 0.7287], ["P", 0.737, 0.1595, 0.7823], ["Sc", 0.4568, 0.3308, 0.6442], ["O", 0.2756, 0.5243, 0.7275], ["O", 0.8495, 0.6395, 0.6221], ["P", 0.9979, 0.3354, 0.9511], ["O", 0.1939, 0.8326, 0.9655], ["O", 0.2712, 0.91, 0.6744], ["O", 0.4662, 0.9619, 0.9652], ["O", 0.5488, 0.9139, 0.672], ["P", 0.7812, 0.3664, 0.8249], ["Sc", 0.8695, 0.9865, 0.7441], ["Sc", 0.4129, 0.7788, 0.8855], ["O", 0.1959, 0.0558, 0.8216], ["P", 0.261, 0.4004, 0.7473], ["O", 0.7958, 0.814, 0.9212], ["Sc", 0.2559, 0.4047, 0.6851], ["Sc", 0.5712, 0.162, 0.8789], ["N", 0.7489, 0.1644, 0.6882], ["O", 0.5144, 0.2145, 0.6716], ["O", 0.1454, 0.7635, 0.8136], ["O", 0.1406, 0.3649, 0.7697], ["O", 0.3294, 0.1558, 0.6182], ["O", 0.969, 0.9719, 0.9637]]}, "definitions": "The barrier for holes is the channel's valence edge less the insulator's, and that for electrons is the insulator's conduction edge less the channel's. By our own rule, the glass's valence edge passes over one filled level for every 20 anions, which in oxides usually puts it 0.2 to 0.7 eV under the highest, and with nitrogen can put it further. Its conduction edge passes over up to as many empty levels that are spread over fewer than ten atoms.", "run_times": ["r²SCAN and HSE06 on the channel's crystal (8 atoms): 8 s on 16 vCPUs (Intel Xeon).", "melt, quench and vibrations of the glass with PET-MAD, 6 runs (110 atoms): 1,606 to 2,238 s each on 4 vCPUs (AMD EPYC).", "r²SCAN relaxation of the glass in the DFT code, 6 runs (110 atoms): 210 to 949 s each on 16 vCPUs (AMD EPYC).", "levels of the glass in the DFT code, once with HSE06 and twice with dielectric-dependent PBE0, 6 runs (110 atoms): 282 to 519 s each on 16 vCPUs (AMD EPYC, Intel Xeon).", "melt and quench of the insulator on the channel with PET-MAD, 10 runs (284 atoms): 813 to 2,156 s each on 16 vCPUs (AMD EPYC, Intel Xeon).", "r²SCAN relaxation of the stack in the DFT code, 10 runs (380 atoms): 261 to 883 s each on 16 vCPUs (AMD EPYC, Intel Xeon)."]}